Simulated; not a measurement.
{"formula": "IrPd7Pt4", "space_group": "P-3m1", "property": "magnetic ground state among collinear orders", "method": {"name": "r²SCAN", "program": "dft", "known_error": "On metals with no moment on V to Ni or in an f shell in our tests, it told rightly whether a magnet has a net moment or is an antiferromagnet in 4 of 7, gave moments to 7 of 18 that have no magnetic order, and made weak magnets' moments several times too large. Its competing phases and elements may have used any of our builds. Put on one zero, their energies agreed within 0.13 meV per atom in nine of ten, but about one magnetic run in fifty ended in another state."}, "notes": ["The moments are spins alone, and a site's is that within a sphere whose radius is about 0.4 of its atom's shortest bond.", "A label such as Pd1 counts that element's sites, in the structure's order.", "The values with spin–orbit coupling rest on a further run, with no atom moved and the spins started along c. All the others leave it out."], "caution": "Some of these results are doubtful; see the notes after them.", "structure": {"cell": {"a": 2.757, "c": 27.252}, "sites": [["Ir", "1a", 0, 0, 0], ["Pd", "1b", 0, 0, 0.5], ["Pd", "2c", 0, 0, 0.249], ["Pd", "2d", "1/3", "2/3", 0.0804], ["Pd", "2d", "1/3", "2/3", 0.3319], ["Pt", "2d", "1/3", "2/3", 0.5839], ["Pt", "2d", "1/3", "2/3", 0.8355]], "relaxed_in": "r²SCAN", "starting_structure": "a calculated one from the Alexandria database"}, "values": {"magnetic_order": "ferromagnetic", "kind_of_order_is_decided_in_this_method": false, "net_moment_μB_per_formula_unit": 1.91, "magnetisation_T": 0.12, "site_moments_μB": {"Ir": -0.1, "Pd1": 0.34, "Pd2": 0.25, "Pd4": 0.31, "Pt1": 0.27, "Pt2": 0.07}, "spin_polarisation_at_fermi_level_percent": -24, "with_spin_orbit": {"sizes_of_spin_moments_μB": {"Ir": 0.04, "Pd": {"from": 0.0, "to": 0.2}, "Pt": {"from": 0.05, "to": 0.16}}, "net_spin_moment_μB_per_formula_unit": 1.24}, "without_it_on_the_same_k_points": {"sizes_of_spin_moments_μB": {"Ir": 0.21, "Pd": {"from": 0.04, "to": 0.37}, "Pt": {"from": 0.09, "to": 0.31}}, "net_spin_moment_μB_per_formula_unit": 2.03}, "list_of_orders": [{"order": "parallel spins", "energy_meV_per_magnetic_atom": 0}, {"order": "spins opposed in all of the Pd2–Pd2 pairs at 13.57 Å", "energy_meV_per_magnetic_atom": 0.2}, {"order": "no moments", "energy_meV_per_magnetic_atom": 1.9}]}, "ground_state": {"method": "r²SCAN", "program": "dft", "energy_above_hull_meV_per_atom": 24}, "notes_on_the_results": {"notes": ["By their coarse meshes of k-points, the list's energies can be several meV off.", "The polarisation is averaged over about 0.1 eV, and is negative since it favours the minority spin.", "The magnetic order is undecided, since the lowest states are too close to rank with confidence. One of them has opposed spins and no net moment, and the values are for another. DFT often gives a metal weak moments that the real one lacks, so this one's may not be real.", "This is the lowest state found from 56 collinear starts. The list's distances and energies, per magnetic atom, are from rougher runs with fewer k-points, on the structure relaxed from parallel spins. With the full k-points, and relaxed only where that promised a gain, the best other state lies 0.3 meV per magnetic atom higher. The atoms that count as magnetic here are 5/7 of the Pd and half of the Pt."]}}